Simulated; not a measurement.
{"formula": "Pt7Cu2", "space_group": "P-31m", "property": "relaxed structure and formation energy", "method": {"name": "r²SCAN", "program": "dft", "known_error": "On alloys and other crystals with few anions or none in our tests, it missed measured formation enthalpies by 0.05 eV per atom and volumes by 1.5% on average. Its competing phases and elements may have used any of our builds. Put on one zero, their energies agreed within 0.13 meV per atom in nine of ten, but about one magnetic run in fifty ended in another state."}, "notes": ["A learned potential took the relaxation's first steps, and DFT finished it. No distortion of lower symmetry was looked for, except any that an order of spins or orbitals brings, so the crystal may be unstable against one.", "The values with spin–orbit coupling rest on a further run, with no atom moved. All the others leave it out.", "The hull is built from a list of measured and predicted phases of these elements, in the same method. Most of those were relaxed by a learned potential and then loosely by DFT, which in a few left the potential's cell as it was.", "In our tests the cohesive energies of 22 transition metals missed by 0.4 eV per atom on average, and a compound carries its elements' errors in proportion.", "The states at the Fermi level are averaged over about 0.1 eV.", "A label such as Pt1 counts that element's sites, in the structure's order.", "The formation energy is relative to fcc Pt and fcc Cu.", "Our list of phases has no other structure of this formula, so none was compared."], "structure": {"cell": {"a": 4.737, "c": 6.75}, "sites": [["Pt", "1a", 0, 0, 0], ["Pt", "6k", 0.3351, 0, 0.3236], ["Cu", "2c", "1/3", "2/3", 0]], "relaxed_in": "r²SCAN", "before_relaxation": {"source": "a calculated one from the Alexandria database", "space_group": "P-31m", "cell": {"a": 4.78, "c": 6.823}, "sites": [["Pt", "1a", 0, 0, 0], ["Pt", "6k", 0.3343, 0, 0.3244], ["Cu", "2c", "1/3", "2/3", 0]]}}, "values": {"formation_energy_eV_per_atom": -0.103, "energy_above_hull_meV_per_atom": 25, "cohesive_energy_eV_per_atom": 5.39, "band_gap_eV": 0.0, "states_at_fermi_level_per_eV_per_atom": 0.91, "unenhanced_sommerfeld_coefficient_mJ_per_K2_per_mol_of_atoms": 2.16, "density_g_per_cm3": 18.9, "volume_Å3_per_atom": 14.57, "magnetic_order": "none", "formation_energy_with_spin_orbit_eV_per_atom": -0.095, "band_gap_with_spin_orbit_eV": 0.0, "states_at_fermi_level_with_spin_orbit_per_eV_per_atom": 0.91, "dimensions_of_bonding": 3, "is_polar": false, "nearest_neighbours_Å": {"Pt–Cu": 2.69, "Pt–Pt": 2.7}, "neighbours": {"Pt1": "6 Pt at 2.70 Å and 6 Cu at 2.73 Å [cuboctahedron]", "Pt2": "2 Cu at 2.69 Å and 10 Pt at 2.70 to 2.86 Å [cuboctahedron]", "Cu": "9 Pt (6 at 2.69 and 3 at 2.73 Å) and 3 Cu at 2.73 Å [cuboctahedron]"}, "lowest_mixture_of_other_formulas": [{"formula": "Pt3Cu", "space_group": "Cmmm", "share_of_atoms": 0.778, "formation_energy_eV_per_atom": -0.141, "structure_is_from": "Alexandria"}, {"formula": "Pt7Cu", "space_group": "Fm-3m", "share_of_atoms": 0.222, "formation_energy_eV_per_atom": -0.082, "structure_is_from": "the Materials Project"}], "energy_above_that_mixture_meV_per_atom": 25}, "notes_on_the_results": {"notes": ["The relaxed crystal is itself among the listed phases, one from Alexandria.", "No lower state came from starting with parallel or opposed spins."]}, "run_times": {"relaxation_and_ground_state": ["The learned potential PET-MAD, first guess at the structure, which DFT may not use (9 atoms): 13 s on 4 vCPUs (AMD EPYC).", "r²SCAN single point, 8 runs (9 atoms): from 11 s (294 k-points, light settings) to 29 s (294 k-points, spin-polarised, light settings) on 4 vCPUs (AMD EPYC), summing to 2.4 min.", "r²SCAN single point, 3 runs (spin-polarised, light settings): from 11 s to 15 s (both of those: 9 atoms, 294 k-points) on 16 vCPUs (AMD EPYC), summing to 38 s.", "r²SCAN relaxation, 2 runs (9 atoms): 8 s (384 k-points, 5 steps) and 11 s (648 k-points, 4 steps) on 16 vCPUs (AMD EPYC).", "r²SCAN single point with band energies (9 atoms, 384 k-points, bands at 185 k-points): 11 s on 16 vCPUs (Intel Xeon).", "r²SCAN single point with density of states (9 atoms, 180 k-points, 1,440-point k-mesh for the density of states): 29 s on 4 vCPUs (AMD EPYC).", "r²SCAN+SOC single point with density of states (9 atoms, 180 k-points, 1,440-point k-mesh for the density of states): 29 s on 16 vCPUs (Intel Xeon).", "Together these used 38 vCPU-minutes."]}}